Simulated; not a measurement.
{"formula": "Mg3Al2Si3O12", "space_group": "Ia-3d", "property": "the optical frequencies, with the atoms that move in each", "method": {"name": "lattice dynamics at Γ, starting from the crystal as relaxed in SCAN", "program": "VASP 6.6.1", "run_in": "SCAN", "as_run": ["VASP calculated the vibrations at Γ from displacements in SCAN, for the relaxed crystal."], "in_general": "The harmonic frequencies at the zone centre of the primitive cell are calculated in the ground state's own method and magnetic order, for a metal or an insulator. They leave out the longitudinal shift, anharmonicity and the rest of the zone, so they can't show that a crystal is stable. Against 15 or more crystals' measurements, r²SCAN's and HSE06's highest frequency was typically 2 or 3% off, more if soft. Our DFT code gives the force constants, or VASP the forces on displaced atoms, from which our own scripts take them. The scripts impose the crystal's symmetry and the acoustic sum rule, and find the modes."}, "notes": ["VASP calculated the vibrations at Γ from displacements in SCAN, for the relaxed crystal."], "structure": {"cell": {"a": 11.415}, "sites": [["Mg", "24c", 0.125, 0, 0.25], ["Al", "16a", 0, 0, 0], ["Si", "24d", 0.375, 0, 0.25], ["O", "96h", 0.0328, 0.5508, 0.3467]], "relaxed_in": "SCAN", "starting_structure": "a measured one from the Crystallography Open Database"}, "values": {"lowest_optical_vibration_at_Γ_in_cm⁻¹": 117, "highest_vibration_at_Γ_without_the_longitudinal_shift_in_cm⁻¹": 1073}, "notes_on_the_results": {"notes": ["Optical vibrations at Γ in cm⁻¹, each with the element that has the largest share of its kinetic energy: 117 (×3, 80% Mg), 127 (×3, 73% Mg), 128 (×3, 93% Mg), 138 (73% O), 139 (×3, 58% O), 161 (×3, 92% Mg), 171 (×3, 63% Mg), 179 (×3, 76% O), 191 (×3, 80% Mg), 202 (×3, 57% O), 210 (×3, 64% O), 210 (×3, 48% Mg), 210 (×2, 58% O), 211 (×2, 43% Mg), 218 (×3, 60% O), 224 (×3, 48% O), 238 (58% Mg), 261 (×3, 44% O), 268 (×3, 82% O), 269 (×3, 82% Mg), 283 (×3, 85% O), 291 (×3, 42% O), 292 (×3, 64% O), 301 (×2, 73% Mg), 311 (69% O), 313 (84% Mg), 314 (×2, 98% O), 315 (55% O), 325 (×3, 64% O), 326 (×3, 87% Mg), 337 (×3, 43% Mg), 339 (×3, 57% O), 342 (×2, 58% O), 346 (×3, 72% O), 347 (×3, 62% O), 348 (×3, 81% O), 351 (×2, 67% O), 355 (×3, 73% O), 367 (100% O), 377 (×2, 77% O), 377 (54% O), 379 (×2, 84% O), 384 (×3, 87% O), 384 (×3, 60% O), 389 (×3, 77% O), 395 (87% O), 408 (×3, 66% O), 424 (×3, 43% Al), 434 (×2, 50% O), 448 (81% O), 457 (×3, 60% O), 459 (×3, 58% Al), 469 (66% O), 479 (×3, 92% O), 480 (×3, 87% O), 495 (×3, 89% O), 506 (×3, 78% O), 507 (×3, 75% O), 510 (×2, 56% O), 515 (×3, 72% O), 522 (70% Al), 524 (×2, 98% O), 538 (×3, 51% Al), 545 (×3, 43% O), 557 (×2, 77% O), 563 (100% O), 580 (×3, 86% O), 585 (62% O), 589 (×3, 45% O), 603 (×3, 91% O), 632 (×2, 73% O), 642 (×3, 67% O), 649 (×3, 80% O), 653 (×3, 63% O), 662 (×2, 60% O), 674 (×3, 59% O), 718 (66% O), 862 (×3, 63% O), 872 (×2, 100% O), 877 (×3, 58% O), 880 (×3, 61% O), 882 (×3, 78% O), 893 (×3, 94% O), 911 (×3, 63% O), 911 (×3, 59% O), 917 (98% O), 918 (×2, 91% O), 921 (×3, 66% O), 933 (100% O), 947 (×2, 57% O), 949 (×2, 54% O), 963 (×3, 71% O), 981 (×3, 68% O), 982 (×3, 61% O), 1037 (65% O), 1053 (59% O), 1073 (×3, 62% O). In a polar crystal these are the transverse frequencies.", "Each element's frequency in cm⁻¹, if one of its atoms moved in every primitive cell, all in step, with the other atoms held, as a root mean square over sites and directions: Mg 264, Al 469, Si 670 and O 586. The root mean square of all the frequencies at Γ, with the three acoustic ones as zero, is 553 cm⁻¹."]}, "run_times": {"this_calculation": ["VASP, SCAN forces in one displaced cell for Γ phonons, 16 runs (80 atoms, 3×3×3 k-mesh): 13 to 24 min each on 16 vCPUs, summing to 5.2 h."]}}